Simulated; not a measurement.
{"formula": "Be3(PO4)2", "space_group": "C2/c", "property": "refractive index and optical absorption", "method": {"name": "r²SCAN by independent particles, moved to HSE06's gap, without excitons, local fields, phonons or spin–orbit coupling", "program": "dft", "known_error": "In our tests on 54 crystals with direct gaps over 1.2 eV, it missed the refractive index measured below the gap by 3% on average, while Abbe numbers were about a quarter too high, and absorption near the edge was often only half the measured."}, "notes": ["The onsets share the error of HSE06's gap. In our tests on 19 crystals other than halides to which it gave over 6 eV, HSE06 missed the measured gap, mostly an edge of absorption, by 0.65 eV on average, and was usually too narrow.", "The remaining notes are on the crystal's structure and ground state.", "The gap in r²SCAN is typically 20 to 30% too narrow, by our tests."], "structure": {"cell": {"a": 7.579, "b": 5.056, "c": 13.548, "beta": 104.61}, "sites": [["Be", "4e", 0, 0.06, 0.25], ["Be", "8f", 0.0344, 0.3281, 0.0623], ["P", "8f", 0.2098, 0.144, 0.6281], ["O", "8f", 0.0859, 0.2652, 0.3515], ["O", "8f", 0.0963, 0.3612, 0.5578], ["O", "8f", 0.1559, 0.1224, 0.7277], ["O", "8f", 0.1833, 0.1117, 0.069]], "relaxed_in": "r²SCAN", "starting_structure": "a guess, made by putting other elements into another crystal's structure, and relaxing or resizing it with learned potentials"}, "values": {"refractive_index_at_long_wavelengths": 1.6, "electronic_permittivity": 2.56, "refractive_index_at_589_nm": 1.61, "refractive_index_at_589_nm_by_polarisation": {"nearly perpendicular to the bc plane": 1.6, "along b": 1.61, "at 6° from c": 1.62}, "birefringence_at_long_wavelengths": 0.02, "birefringence_at_589_nm": 0.021, "abbe_number": 100, "onset_of_direct_absorption_at_1_per_μm_eV": 9.14, "onset_above_band_gap_eV": 0.53, "onset_of_direct_absorption_at_10_per_μm_eV": 10.15, "direct_absorption_at_589_nm_per_μm": 0, "efficiency_of_an_ideal_solar_cell_0.5_μm_thick_by_direct_absorption_percent": 0.0}, "ground_state": {"method": "r²SCAN", "program": "dft", "energy_above_hull_meV_per_atom": 0, "magnetic_order": "none"}, "notes_on_the_results": {"notes": ["Every transition is moved up by 1.22 eV, which makes the least direct gap 8.73 eV, as in HSE06. The band gap in HSE06 is 8.60 eV, and without phonons nothing is absorbed between the two.", "The transition across r²SCAN's least direct gap, at Γ, is forbidden or nearly so: its Kane energy 2|p|²/m is under 0.01 eV. The first transition at that point whose mean Kane energy is 1 eV or more lies 0.36 eV higher.", "Direct absorption that is under 1 per μm, but can still matter in a thick piece, begins at the least direct gap of 8.73 eV.", "Some polarisation reaches 1 per μm at 9.10 eV, and at 9.47 eV all of them do, a spread of 0.37 eV. The first polarisation lies along b and the last along a, 90° apart.", "Up to 16 eV, the mean ε₂, smoothed by 0.1 eV, has a peak of 3.7 at 12.6 eV."]}, "run_times": {"this_property": ["HSE06 single point with band energies (26 atoms, 30 k-points, bands at 6 k-points): 36 s on 16 vCPUs (Intel Xeon).", "r²SCAN single point with independent-particle optics (26 atoms, 72 k-points, 36-point k-mesh for the optics, 138 bands, k·p interpolation between the k-points): 93 s on 4 vCPUs (Intel Xeon).", "r²SCAN single point with independent-particle optics (26 atoms, 72 k-points, 1 k-point for the optics, 52 empty bands): 39 s on 4 vCPUs (Intel Xeon).", "Together these used 18 vCPU-minutes."]}}